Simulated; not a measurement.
{"title": "Cd dissolved in Os", "series": ["Cd in elemental metals, on the host's site", "Guests in Os, on the host's site"], "method": "Plane-wave PAW DFT in our DFT code, in a neutral periodic cell of the ideal crystal, of fixed size, at 0 K, with no zero-point energy or spin–orbit coupling. The learned potential PET-OMat-S 1.0 proposed starting structures, and gives none of the values. r²SCAN relaxed them with quicker settings: a 3×3×2 k-mesh, a smearing of 0.2 eV, coarser grids, larger cores for a host's late metals, and plane waves that fade out around 390 eV. r²SCAN's energies are single points at those structures, on a 6×6×5 mesh (interpolated from a coarser one) with that cutoff at 570 eV and a search for lower electronic and magnetic states, and are extrapolated from a smearing of 0.1 eV to none. PBEsol, RPBE and optB86b-vdW gave single points on the coarse mesh, with spin only where r²SCAN has moments and with those structures stretched to each one's own lattice, and take r²SCAN's correction for the mesh.", "definitions": "A solution energy is that of putting one guest atom in the crystal, and is positive where that costs energy. The guest comes from hexagonal close-packed Cd. A removed host atom joins the host. A relaxation volume is by how much the defect would swell the crystal at a fixed shape (which the bulk modulus also assumes), from the cell's pressure. The strain energy is roughly what that swelling would take off the solution energy, and hasn't been taken off. A route's highest saddle includes the making of any vacancy, and so is its activation energy in equilibrium, along its easiest direction. Routes and sites that aren't listed aren't compared, and may be lower.", "known_errors": "These solution energies haven't been checked against measurements. In metals, solutes' activation energies by vacancies were on average 6% off the measured ones, and their differences 74%. That misses our mark for the differences. In tests, a final mesh 1.6 times as dense moved 9 solution energies by 0.03 eV on average (0.9% of their size, and 0.06 eV at most). Cells of twice the size moved 15 solution energies by 0.05 eV on average (1.4% of their size, and 0.19 eV at most). VASP in our DFT code's place moved 9 solution energies by 0.01 eV on average (0.3% of their size, and 0.03 eV at most).", "host": {"name": "Os", "structure": "hexagonal close-packed", "space_group": "P6_3/mmc (194)", "r²SCAN lattice constants, Å": [2.738, 2.738, 4.318], "r²SCAN bulk modulus, GPa": 427, "supercell": "96 sites, at least 10.95 Å from their images"}, "sites": {"on the Os site": {"solution energy, eV": {"r²SCAN": 2.62, "PBEsol": 2.58, "RPBE": 2.68, "optB86b-vdW": 2.51}, "agreement": "r²SCAN, PBEsol, RPBE and optB86b-vdW put it from 2.51 to 2.68 eV, a spread of 6% of r²SCAN's value.", "in r²SCAN": {"guest's nearest atoms' distances, Å": {"Os": [2.74, 2.74, 2.74, 2.74, 2.74, 2.74, 2.79, 2.79, 2.79, 2.79, 2.79, 2.79]}, "guest's Bader charge, e": 0.4, "guest's Bader volume, Å³": 12.5, "guest's moment, μB": 0.0, "relaxation volume, Å³": 4.2, "those distances in the perfect crystal, Å": {"Os": [2.68, 2.68, 2.68, 2.68, 2.68, 2.68, 2.74, 2.74, 2.74, 2.74, 2.74, 2.74]}, "guest's distance from the site, Å": 0.0, "largest move of a host atom, Å": 0.07, "strain energy of the fixed cell, eV": 0.02, "atoms around the guest (x y z from it, Å)": "Os 1.39 -0.80 2.22; Os -1.39 -0.80 -2.22; Os 0.00 1.61 2.22; Os 1.39 -0.80 -2.22; Os 0.00 1.61 -2.22; Os -1.39 -0.80 2.22; Os 1.39 -2.42 0.00; Os 1.40 2.42 0.00; Os 2.79 0.00 0.00; Os -1.39 -2.42 0.00; Os -2.79 0.00 0.00; Os -1.40 2.42 0.00"}}}, "compared": {"each route's highest saddle over the guest on its lowest site, eV": {"by vacancies": {"r²SCAN": 5.82, "PBEsol": 6.07, "RPBE": 5.43, "optB86b-vdW": 5.77}}}, "run_times": ["r²SCAN relaxation of the perfect supercell, in our DFT code (96 atoms): 90 s on 16 vCPUs (AMD EPYC).", "r²SCAN single points at the full cutoff, on the fine mesh with a search for lower electronic states, and on the coarse mesh, in our DFT code (96 atoms): 1,762 s on 16 vCPUs (AMD EPYC).", "single points in PBEsol, RPBE, optB86b-vdW, in our DFT code (96 atoms): 238 s on 8 vCPUs (AMD EPYC).", "relaxations of a reference crystal or molecule in each functional, in our DFT code, 4 runs (2 atoms): 10 to 29 s each on 8 vCPUs (AMD EPYC, AMD EPYC 9755).", "a search for single sites' forms with the learned potential PET-OMat-S 1.0, which only proposes structures (96 atoms): 35 s on 4 vCPUs (Intel Xeon).", "r²SCAN relaxations of one site, in our DFT code (96 atoms): 142 s on 8 vCPUs (AMD EPYC 9755).", "r²SCAN single points at the full cutoff, on the fine mesh with a search for lower electronic states, and on the coarse mesh, in our DFT code (96 atoms): 41 s on one H100.", "single points in PBEsol, RPBE, optB86b-vdW, in our DFT code (96 atoms): 14 s on one H100."]}